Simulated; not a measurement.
{"formula": "CsAu(IO3)4", "space_group": "C2", "property": "band gap under pressure", "method": {"name": "r²SCAN, from cells of slightly less and more volume with the shape and atoms relaxed, at 0 K", "program": "dft", "known_error": "In our tests of r²SCAN on nine mostly stiff crystals without moments, the gap's dE/d ln V was on average 1.0 eV from the measured one and its dE/dP 7 meV per GPa, though a soft crystal's error per GPa can be many times that."}, "notes": ["The slopes leave out spin–orbit coupling, which can change them.", "The remaining notes are on the crystal's structure and ground state.", "In our tests on compounds of Rh, Ir, Pd, Pt or Au with oxygen or a halogen, the gap in r²SCAN was typically 30 to 50% narrower than HSE06's, which may itself be too wide."], "caution": "Some of these results are doubtful; see the notes after them.", "structure": {"cell": {"a": 13.882, "b": 5.673, "c": 8.477, "beta": 108.63}, "sites": [["Cs", "2a", 0, -0.0013, 0], ["Au", "2b", 0, 0.8193, 0.5], ["I", "4c", 0.155, 0.5262, 0.349], ["I", "4c", 0.1788, 0.5765, 0.8308], ["O", "4c", 0.0334, 0.455, 0.2042], ["O", "4c", 0.0986, 0.8389, 0.7283], ["O", "4c", 0.1184, 0.8257, 0.4139], ["O", "4c", 0.1517, 0.3624, 0.5292], ["O", "4c", 0.202, 0.699, 0.0361], ["O", "4c", 0.2069, 0.1661, 0.2076]], "relaxed_in": "r²SCAN", "starting_structure": "a measured one from the Crystallography Open Database"}, "values": {"gap_slope_with_pressure_meV_per_GPa": 16.4, "gap_slope_with_log_volume_eV": -0.29, "least_direct_gap_slope_with_log_volume_eV": -0.42, "hydrostatic_bulk_modulus_GPa": 17.8}, "ground_state": {"method": "r²SCAN", "program": "dft", "energy_above_hull_meV_per_atom": 5, "band_gap_eV": 2.59, "band_gap_with_spin_orbit_eV": 2.6, "magnetic_order": "none"}, "notes_on_the_results": {"notes": ["With 2% less and more volume (steps of 0.02 in ln V), and the shape and atoms relaxed, the pressure changes by +0.39 and −0.33 GPa, which is a bulk modulus of 17.8 GPa. Each 1% of volume changes a by 0.26%, b by 0.61% and c by 0.11%, and the angles too.", "The r²SCAN gap changes by +6 meV when squeezed and by −6 meV when stretched, so dE/d ln V is −0.29 eV and dE/dP is 16.4 meV per GPa.", "The least direct gap changes by +9 meV when squeezed and by −8 meV when stretched, so its dE/d ln V is −0.42 eV and its dE/dP is 23.4 meV per GPa.", "A slope of under 1 eV in the volume is within the method's error, so even its sign is unsure.", "The remaining notes are on the crystal's structure and ground state.", "The crystal lies 5 meV per atom above another structure of this formula, a measured one (COD 4336344) in space group P-1."]}, "run_times": {"this_property": ["r²SCAN relaxation in a fixed cell, 9 runs (18 atoms, 135 k-points): from 27 s (4 steps) to 60 s (6 steps) on 16 vCPUs (AMD EPYC), summing to 5.8 min.", "r²SCAN single point with band energies, 3 runs (18 atoms, 36 k-points, bands at 49 k-points): 12 to 16 s each on 16 vCPUs (AMD EPYC), summing to 42 s.", "Together these used 1.7 vCPU-hours."]}}